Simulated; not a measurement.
{"formula": "ScZr2N2", "space_group": "Immm", "property": "orbital make-up of the electronic states", "method": {"name": "r²SCAN, with Löwdin's projections of the states", "program": "our DFT code", "known_error": "In our tests on 61 crystals, our DFT code and VASP agreed within 0.05 eV on a centre and 1 point on a share nine times in ten, but another choice of orbitals often changes a share by 10 to 60% of itself, and typically moves a centre by 0.1 eV, or by 0.3 for an early metal's d and 0.7 for a metal's p."}, "notes": ["Our DFT code projects the states on free atoms' orbitals, made orthogonal by Löwdin's method, and our own script averages over energy, so counts and shares are approximate.", "A shell's centre is the mean energy of the middle 80% of its filled states, over all its element's atoms, and its marks are the means around their 10% and 90% points. Its count includes its share of the bonds, so a formally empty shell has one too.", "What a shell has below the lowest energy that is counted, as in the 2s bands of N, O and F, is left out, so its count can be short.", "Energies are from the Fermi level, and states are counted down to −12 eV. A shell may have gaps between its marks, so its centre is a mean and needn't be a level. Weight in a distant band can pull a mark far out, and the centre too.", "Densities of states are of both spins, and are converged to about 5%, except beside narrow peaks and in dips. Those at the Fermi level are averaged over about 0.1 eV, so beside a steep edge they take in its tail.", "The rest of the states lies in shells that aren't named, such as most elements' outer s, or in no orbital, as between the atoms. Most metals' empty p shells aren't projected on, so their neighbours' counts and shares take in part of that weight.", "The d shell of Sc is wide enough to take in part of the neighbours' states, so its weight in the filled states and at the Fermi level can be too high."], "values": {"filled_shells": {"Sc 3d": {"electrons_per_atom": 1.7, "centre_eV": -2.21, "lower_mark_eV": -5.3, "upper_mark_eV": -0.2}, "Zr 4d": {"electrons_per_atom": 2.6, "centre_eV": -2.81, "lower_mark_eV": -5.7, "upper_mark_eV": -0.3}, "N 2p": {"electrons_per_atom": 4.1, "centre_eV": -4.74, "lower_mark_eV": -5.9, "upper_mark_eV": -3.7}}, "states_at_the_fermi_level_per_eV_per_atom": 0.57, "mean_states_per_eV_per_atom_in_ranges_from_the_fermi_level": {"−1.5 to 0 eV": 0.5, "−0.3 to 0 eV": 0.5, "0 to 0.3 eV": 0.49, "0 to 1.5 eV": 0.44}, "shares_at_the_fermi_level_percent": {"Zr 4d": 61, "Sc 3d": 27, "N 2p": 6, "the rest": 5}, "states_at_the_fermi_level_per_eV_per_atom_of_its_element": {"Sc 3d": 0.78, "Zr 4d": 0.88, "N 2p": 0.092}}, "structure": {"cell": {"a": 3.275, "b": 4.529, "c": 9.784}, "sites": [["Sc", "2a", 0, 0, 0], ["Zr", "4i", 0, 0, 0.319], ["N", "4j", 0.5, 0, 0.1635]], "relaxed_in": "r²SCAN", "starting_structure": "a calculated one from the Alexandria database"}, "ground_state": {"method": "r²SCAN", "program": "our DFT code", "energy_above_hull_meV_per_atom": 107, "magnetic_order": "none"}, "notes_on_the_results": {"notes": ["Within 1.5 eV of the Fermi level the density of states, per eV and atom and averaged over about 0.1 eV, is highest (0.66) at −1.25 eV. It stays above half of that from −1.83 to +0.28 eV, which reaches beyond those 1.5 eV. Within 1.5 eV of the Fermi level it is lowest (0.29) at the upper end of that range."]}, "run_times": {"this_property": ["Our DFT code, r²SCAN single point with density of states (5 atoms, 11×11×11 k-mesh, 21×21×21 k-mesh for the density of states): 18 s on 16 vCPUs (AMD EPYC)."]}}